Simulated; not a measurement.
{"formula": "KCeCl5", "space_group": "C2/c", "property": "refractive index and optical absorption", "method": {"name": "r²SCAN+rVV10 by independent particles, moved to HSE06's gap, without excitons, local fields, phonons or spin–orbit coupling", "program": "dft", "known_error": "In our tests on 54 crystals with direct gaps over 1.2 eV, it missed the refractive index measured below the gap by 3% on average, while Abbe numbers were about a quarter too high, and absorption near the edge was often only half the measured."}, "notes": ["r²SCAN+rVV10 misplaces the f levels of Ce, so the transitions from or to them are unreliable.", "The onsets share the error of HSE06's gap. In our three tests on gaps that end in an empty f level, HSE06 without spin–orbit coupling lay 0 to 1.1 eV above the measured optical gap.", "Coordinates of k are in the reciprocal axes of the conventional cell.", "The remaining notes are on the crystal's structure and ground state.", "The gap of a halide in r²SCAN+rVV10 is typically 25 to 35% too narrow, by our tests."], "caution": "Some of these results are doubtful; see the notes after them.", "values": {"refractive_index_at_long_wavelengths": 1.82, "electronic_permittivity": 3.33, "refractive_index_at_589_nm": 1.91, "refractive_index_at_589_nm_by_polarisation": {"at 12° from c": 1.8, "along b": 1.96, "at 36° from a": 1.98}, "birefringence_at_long_wavelengths": 0.14, "birefringence_at_589_nm": 0.178, "abbe_number": 9.5, "onset_of_direct_absorption_at_1_per_μm_eV": 2.96, "onset_above_band_gap_eV": 0.07, "onset_of_direct_absorption_at_10_per_μm_eV": 3.22, "direct_absorption_at_589_nm_per_μm": 0, "efficiency_of_an_ideal_solar_cell_0.5_μm_thick_by_direct_absorption_percent": 5.0}, "structure": {"cell": {"a": 11.513, "b": 7.424, "c": 10.921, "beta": 114.11}, "sites": [["K", "4e", 0, 0.4932, 0.25], ["Ce", "4a", 0, 0, 0], ["Cl", "4e", 0, 0.0509, 0.25], ["Cl", "8f", 0.1093, 0.3114, 1.0283], ["Cl", "8f", 0.2127, 0.16, 0.6247]], "relaxed_in": "r²SCAN+rVV10", "starting_structure": "a calculated one from the Alexandria database"}, "ground_state": {"method": "r²SCAN+rVV10", "program": "dft", "energy_above_hull_meV_per_atom": 53, "magnetic_order": "none"}, "notes_on_the_results": {"notes": ["Every transition is moved up by 1.25 eV, which makes the least direct gap 2.90 eV, as in HSE06. That is also its band gap.", "The transition across r²SCAN+rVV10's least direct gap, at the zone-boundary point k = (0.5, 0.5, 0), is forbidden or nearly so: its Kane energy 2|p|²/m is under 0.01 eV. No transition at that point up to 3.0 eV higher has a mean Kane energy of 1 eV.", "The polarisations' onsets lie close together: their spread, from where one reaches 1 per μm to where all do, is 0.03 eV.", "Up to 10 eV, the mean ε₂, smoothed by 0.1 eV, has peaks of 2.5 at 3.6 eV, 2.3 at 5.4 eV and 3.3 at 7.8 eV.", "Sunlight (AM1.5G) offers 2.5 mA/cm² above the band gap of 2.90 eV, of which a film 500 nm thick on a mirror, with no reflection at its front, absorbs 2.1. With only the radiative loss of a perfect absorber with that gap, a film's efficiency would be 5.0%.", "Spin–orbit coupling, which is left out, narrows the least direct gap by 0.16 eV, and may move the onsets by as much. The Abbe number would be lower, with the edge so near to blue light.", "The remaining notes are on the crystal's structure and ground state.", "The crystal's relaxation moved far from the starting structure."]}, "run_times": {"this_property": ["HSE06 single point with band energies (14 atoms, 30 k-points, bands at 4 k-points): 3.3 min on 16 vCPUs (AMD EPYC).", "r²SCAN+rVV10 single point with independent-particle optics (14 atoms, 48 k-points, 155 bands, k·p interpolation between the k-points): 80 s on 4 vCPUs (Intel Xeon).", "r²SCAN+rVV10 single point with independent-particle optics (14 atoms, 48 k-points, 1 k-point for the optics, 51 empty bands): 1.9 min on 4 vCPUs (Intel Xeon).", "Together these used 65 vCPU-minutes."]}}